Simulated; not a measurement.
{"material": "amorphous SiO₂/largely crystalline HfO₂ with an oxide layer of 75% Ca and 25% La", "family": "dipole layers between amorphous silica and largely crystalline hafnia", "design": {"dopant": "La", "codopant": "Ca", "share": 75}, "added_cations_1e14_per_cm2": {"Ca": 5.44, "La": 1.81}, "method": "Learned potentials made this structure. NEP89 quenched the two films, and PET-MAD relaxed them, and then, with every mass set to 25 u, melted the middle of the stack at 5000 K, held it at 3200 K for 4.5 ps, cooled it to 1400 K in 9 ps and then to 100 K, and relaxed it. r²SCAN at 500 eV (PAW, Γ point, dipole correction) then relaxed it for up to 12 steps, towards 0.12 eV/Å. Atoms tagged 0 stayed where the potentials put them, and those tagged 2 moved as one body. The undoped stacks' and crystalline oxides' values were calculated beforehand in the DFT code, with the same PAW files. A threshold shift is the vacuum step of a blank, which is the same stack with a layer of HfO₂, less this stack's.", "check_against_measurements": "This method missed its check: for six elements, differences between mean shifts were 0.32 V off, where 0.25 was allowed and predicting no change gives 0.44. That supports a large change's direction, and not its size. The other quantities are unchecked. No measured shift was compared for Ca.", "limits": "There is no silicon channel, gate metal or fixed charge, and the layer was put at the interface by hand. The potentials have no explicit long-range electrostatics. PET-MAD's energies favour large dipoles more than r²SCAN's do, so it probably exaggerates differences between layers. The slab's free faces can set its gap. The melt's height is fixed by an assumed volume for each oxide, which the added thickness mostly repeats.", "note": "This is one small glass. Its step scatters from glass to glass by 0.6 to 1.2 V, depending on the layer, so only the mean of many is a prediction. A state's shares are as the DFT code divides it among the atoms, and another division would give other shares.", "zero_of_the_shifts": "The blank only adds HfO₂ to HfO₂, which should shift nothing, yet its vacuum step lies 0.26 ± 0.05 V from that of the stack with no layer, for an unknown cause. So the zero of these shifts is unsure by about that much, and those from the blank were mostly more negative than the measured ones.", "threshold_shift_of_all_cells_V": {"mean": -0.811, "standard_error": 0.077, "cells": 128, "mean_from_the_stack_with_no_layer": -0.547}, "r2SCAN": {"vacuum_step_hafnia_less_silica_eV": 0.901, "slab_gap_eV": 3.369, "highest_filled_state_shares": {"O": 0.95, "Si": 0.0, "Hf": 0.05, "Ca": 0.0, "La": 0.0}, "lowest_empty_state_shares": {"O": 0.68, "Si": 0.27, "Hf": 0.0, "Ca": 0.04, "La": 0.0}, "threshold_shift_V": -2.486, "largest_force_left_eV_per_angstrom": 0.066, "dopants": {"Ca": {"effective_coordination_number": 4.48, "oxygen_bond_angstrom": 2.321, "share_of_its_oxygens_on_Si": 0.68, "share_of_its_oxygens_on_Hf": 0.5}, "La": {"effective_coordination_number": 5.14, "oxygen_bond_angstrom": 2.408, "share_of_its_oxygens_on_Si": 0.18, "share_of_its_oxygens_on_Hf": 0.91}}, "Si_O_Si_bridges": 40, "oxygens_on_one_Si": 16, "O_O_bonds": 0}, "structure_from_the_learned_potentials": {"cell_angstrom": [10.5, 10.5, 29.0], "elements": "O O Si O O O O Si O O O Si O O O Si O Si Si O O O O O O O Si O Si Si O O O Si O O Si O Si O Si O O O O Si O O Si O Si O O O O Si O O Si O O Si Si O O Si Si O Si Si O O O Hf O Hf O Hf Hf Hf Hf Hf O O O O O Hf O O O O O O O Hf O Hf O Hf O Hf O O Hf O Hf O Hf O O O Hf O O O O Hf O O O O O Hf O Hf Hf O O O Hf O Hf O O O O Hf O Hf O O O O O Ca Ca O Ca Ca Ca La O O La Ca O O O O O", "tags": "01110110011110011111010011011001010100000110011000001100011110110000110111122212122222121112121122212221112212111122212212121121121111112222212111111111111111111", "positions_angstrom": [[8.967, 6.445, 8.406], [7.442, 9.476, 12.425], [2.85, 2.738, 11.658], [4.039, 5.671, 12.468], [9.405, 0.626, 8.292], [7.447, 4.421, 12.54], [9.319, 4.946, 10.541], [9.169, 3.607, 6.537], [5.308, 5.463, 5.578], [3.027, 5.697, 14.793], [5.979, 0.874, 11.443], [7.047, 8.006, 11.96], [5.251, 6.389, 10.113], [7.286, 8.563, 8.169], [1.901, 3.538, 7.818], [1.815, 10.384, 11.25], [8.384, 0.461, 10.58], [2.046, 4.322, 9.214], [9.605, 10.438, 9.718], [2.741, 9.797, 10.05], [4.008, 9.13, 7.658], [3.606, 4.721, 9.305], [6.119, 5.39, 8.01], [0.86, 5.498, 9.079], [1.023, 8.076, 14.861], [5.773, 1.937, 18.012], [3.455, 10.267, 8.654], [8.103, 1.461, 13.043], [1.931, 9.286, 14.144], [6.698, 5.622, 6.459], [3.082, 10.198, 5.496], [0.438, 0.307, 10.511], [2.336, 0.606, 7.83], [7.468, 0.511, 11.913], [7.866, 4.524, 6.112], [4.305, 2.742, 11.026], [9.377, 0.523, 6.665], [7.292, 7.122, 6.103], [1.704, 3.716, 6.216], [3.676, 7.601, 5.363], [1.979, 0.696, 6.235], [3.511, 8.951, 14.167], [5.429, 7.83, 12.097], [3.804, 6.419, 7.543], [4.608, 0.813, 9.176], [2.694, 5.158, 13.298], [6.463, 2.737, 9.568], [8.884, 2.026, 6.212], [8.414, 7.812, 9.08], [9.402, 3.874, 8.122], [4.685, 5.792, 8.734], [0.396, 0.261, 6.087], [2.38, 1.222, 11.938], [2.799, 3.494, 13.114], [2.661, 4.949, 5.653], [9.754, 5.168, 9.027], [0.123, 4.007, 5.854], [9.048, 5.357, 14.295], [6.584, 0.861, 17.075], [2.898, 7.322, 10.838], [7.664, 7.524, 10.509], [7.172, 8.71, 6.535], [7.563, 5.562, 13.653], [1.789, 3.448, 10.581], [8.358, 9.813, 6.166], [4.127, 9.036, 6.042], [3.829, 6.07, 5.96], [2.122, 2.226, 5.659], [4.284, 6.874, 11.392], [5.392, 1.796, 10.221], [5.762, 9.239, 5.869], [9.663, 8.785, 9.496], [9.198, 10.002, 15.092], [9.002, 8.316, 16.037], [1.585, 6.901, 18.272], [3.815, 9.325, 22.103], [0.314, 5.444, 23.582], [2.062, 1.489, 23.206], [3.846, 2.945, 18.292], [7.311, 4.081, 22.113], [3.129, 8.161, 18.543], [2.064, 6.741, 23.211], [9.053, 5.491, 21.631], [7.315, 7.889, 23.637], [9.051, 0.24, 21.619], [0.313, 7.887, 23.633], [8.186, 0.829, 17.26], [0.313, 4.078, 22.108], [8.903, 8.76, 17.985], [2.392, 9.987, 17.978], [9.98, 6.58, 16.538], [5.566, 8.211, 21.822], [7.07, 7.947, 16.241], [2.062, 5.49, 21.627], [3.398, 7.766, 16.623], [9.548, 4.407, 15.998], [7.311, 2.636, 23.635], [7.313, 9.327, 22.103], [9.06, 2.965, 21.819], [9.011, 10.368, 19.361], [9.062, 8.211, 21.819], [0.312, 9.326, 22.104], [7.308, 0.194, 23.577], [1.951, 2.331, 18.208], [5.719, 5.29, 19.375], [10.492, 4.136, 20.047], [9.059, 1.49, 23.205], [5.561, 2.964, 21.821], [1.8, 0.709, 19.428], [5.564, 5.493, 21.629], [0.326, 9.579, 19.974], [6.311, 0.996, 15.491], [6.765, 8.107, 18.264], [3.78, 2.326, 16.273], [3.814, 0.191, 23.576], [2.065, 2.961, 21.816], [0.313, 2.634, 23.628], [8.932, 2.997, 19.458], [5.56, 0.241, 21.617], [3.814, 7.886, 23.633], [10.256, 1.432, 19.172], [2.063, 8.211, 21.819], [7.246, 4.061, 20.017], [5.565, 6.74, 23.215], [7.151, 9.345, 19.906], [8.508, 1.386, 15.02], [5.561, 1.487, 23.206], [5.145, 4.518, 17.589], [10.084, 2.664, 14.863], [0.305, 0.194, 23.575], [5.585, 0.484, 19.641], [1.058, 4.588, 16.174], [1.621, 6.564, 16.186], [4.998, 7.192, 18.788], [4.011, 9.415, 19.986], [7.505, 6.461, 18.972], [7.31, 5.444, 23.593], [9.062, 6.741, 23.215], [3.81, 2.633, 23.635], [3.813, 4.078, 22.11], [2.06, 0.238, 21.623], [4.043, 4.231, 19.908], [3.813, 5.443, 23.585], [7.573, 1.341, 19.777], [7.767, 7.082, 13.052], [3.778, 10.42, 15.985], [9.819, 3.944, 12.594], [3.823, 1.462, 19.685], [7.03, 4.616, 10.409], [4.842, 7.307, 14.874], [1.596, 2.29, 15.844], [9.895, 6.21, 19.223], [1.459, 9.322, 12.459], [1.234, 5.518, 12.731], [5.567, 3.549, 15.454], [0.844, 7.187, 11.357], [1.789, 0.203, 14.896], [5.779, 10.02, 17.699], [6.314, 5.611, 14.65], [7.793, 3.223, 15.726], [9.062, 4.244, 17.916]]}, "structure_after_r2SCAN": {"cell_angstrom": [10.5, 10.5, 29.0], "elements": "O O Si O O O O Si O O O Si O O O Si O Si Si O O O O O O O Si O Si Si O O O Si O O Si O Si O Si O O O O Si O O Si O Si O O O O Si O O Si O O Si Si O O Si Si O Si Si O O O Hf O Hf O Hf Hf Hf Hf Hf O O O O O Hf O O O O O O O Hf O Hf O Hf O Hf O O Hf O Hf O Hf O O O Hf O O O O Hf O O O O O Hf O Hf Hf O O O Hf O Hf O O O O Hf O Hf O O O O O Ca Ca O Ca Ca Ca La O O La Ca O O O O O", "tags": "01110110011110011111010011011001010100000110011000001100011110110000110111122212122222121112121122212221112212111122212212121121121111112222212111111111111111111", "positions_angstrom": [[8.967, 6.445, 8.406], [7.393, 9.418, 12.469], [2.848, 2.662, 11.61], [4.034, 5.63, 12.365], [9.405, 0.626, 8.292], [7.452, 4.262, 12.466], [9.319, 4.946, 10.535], [9.169, 3.607, 6.537], [5.308, 5.463, 5.578], [3.098, 5.57, 14.697], [5.981, 0.858, 11.459], [6.992, 7.971, 11.943], [5.258, 6.395, 10.092], [7.286, 8.563, 8.169], [1.901, 3.538, 7.818], [1.765, 10.327, 11.224], [8.279, 0.24, 10.488], [2.049, 4.316, 9.215], [9.594, 10.383, 9.69], [2.702, 9.774, 10.015], [4.008, 9.13, 7.658], [3.61, 4.712, 9.294], [6.119, 5.39, 8.01], [0.86, 5.498, 9.079], [0.935, 7.904, 14.788], [5.89, 1.585, 17.815], [3.455, 10.267, 8.654], [8.252, 1.394, 12.88], [1.863, 9.107, 14.062], [6.698, 5.622, 6.459], [3.082, 10.198, 5.496], [0.389, 0.313, 10.509], [2.336, 0.606, 7.83], [7.471, 0.422, 11.878], [7.866, 4.524, 6.112], [4.309, 2.704, 10.994], [9.377, 0.523, 6.665], [7.292, 7.122, 6.103], [1.704, 3.716, 6.216], [3.676, 7.601, 5.363], [1.979, 0.696, 6.235], [3.418, 8.7, 14.001], [5.367, 7.858, 12.036], [3.804, 6.419, 7.543], [4.608, 0.813, 9.176], [2.72, 5.067, 13.217], [6.491, 2.699, 9.556], [8.884, 2.026, 6.212], [8.414, 7.812, 9.08], [9.402, 3.874, 8.122], [4.685, 5.792, 8.734], [0.396, 0.261, 6.087], [2.367, 1.155, 11.904], [2.837, 3.413, 13.055], [2.661, 4.949, 5.653], [9.754, 5.168, 9.027], [0.123, 4.007, 5.854], [9.044, 5.284, 14.187], [6.732, 0.568, 16.851], [2.867, 7.285, 10.739], [7.658, 7.555, 10.493], [7.172, 8.71, 6.535], [7.538, 5.416, 13.578], [1.795, 3.387, 10.537], [8.358, 9.813, 6.166], [4.127, 9.036, 6.042], [3.829, 6.07, 5.96], [2.122, 2.226, 5.659], [4.245, 6.875, 11.344], [5.417, 1.77, 10.222], [5.762, 9.239, 5.869], [9.709, 8.746, 9.42], [9.27, 9.787, 14.83], [9.213, 8.075, 15.773], [1.776, 6.54, 18.143], [3.986, 8.934, 21.896], [0.485, 5.052, 23.376], [2.234, 1.097, 22.999], [4.002, 2.602, 18.148], [7.482, 3.69, 21.906], [3.316, 7.817, 18.397], [2.235, 6.349, 23.004], [9.225, 5.1, 21.424], [7.487, 7.498, 23.431], [9.222, -0.151, 21.413], [0.484, 7.495, 23.426], [8.34, 0.67, 17.008], [0.484, 3.686, 21.901], [9.058, 8.542, 17.707], [2.547, 9.654, 17.85], [10.105, 6.302, 16.456], [5.737, 7.819, 21.615], [7.298, 7.618, 15.982], [2.233, 5.099, 21.42], [3.492, 7.569, 16.461], [9.632, 4.23, 15.843], [7.482, 2.245, 23.428], [7.484, 8.936, 21.896], [9.231, 2.573, 21.612], [9.189, 9.989, 19.207], [9.234, 7.819, 21.612], [0.483, 8.935, 21.897], [7.479, -0.197, 23.37], [2.101, 2.009, 18.055], [5.905, 4.959, 19.177], [10.656, 3.743, 19.842], [9.23, 1.099, 22.998], [5.733, 2.573, 21.614], [1.946, 0.379, 19.271], [5.736, 5.102, 21.422], [0.492, 9.183, 19.78], [6.463, 0.76, 15.267], [6.977, 7.759, 17.998], [3.879, 2.031, 16.093], [3.986, -0.2, 23.369], [2.236, 2.57, 21.609], [0.485, 2.243, 23.421], [9.084, 2.622, 19.247], [5.732, -0.15, 21.41], [3.985, 7.494, 23.426], [10.414, 1.056, 18.984], [2.235, 7.82, 21.612], [7.415, 3.705, 19.803], [5.736, 6.349, 23.009], [7.326, 8.954, 19.689], [8.656, 1.19, 14.886], [5.732, 1.096, 22.999], [5.313, 4.16, 17.415], [10.202, 2.512, 14.674], [0.476, -0.198, 23.369], [5.757, 0.113, 19.442], [1.17, 4.365, 15.989], [1.692, 6.322, 16.096], [5.196, 6.849, 18.518], [4.231, 9.039, 19.782], [7.7, 6.117, 18.729], [7.481, 5.053, 23.386], [9.233, 6.35, 23.008], [3.981, 2.242, 23.428], [3.984, 3.686, 21.903], [2.231, -0.153, 21.416], [4.22, 3.894, 19.72], [3.984, 5.052, 23.378], [7.732, 0.958, 19.563], [7.65, 6.937, 12.956], [3.787, 10.147, 15.901], [9.742, 3.725, 12.544], [3.985, 1.094, 19.507], [7.024, 4.594, 10.382], [4.885, 7.134, 14.727], [1.69, 2.11, 15.744], [10.074, 5.839, 19.108], [1.369, 9.233, 12.384], [1.265, 5.43, 12.659], [5.64, 3.254, 15.266], [0.815, 7.077, 11.324], [1.783, 0.004, 14.841], [6.002, 9.684, 17.451], [6.26, 5.393, 14.528], [7.9, 3.063, 15.494], [9.241, 3.886, 17.731]]}, "run_times": ["melt and quench of 2 cells with the learned potential PET-MAD, 64 runs (161 atoms): 1,942 to 5,912 s each on 4 vCPUs (AMD EPYC, Intel Xeon).", "r²SCAN relaxation, 128 runs (161 atoms): 113 to 760 s each on 16 vCPUs (AMD EPYC, Intel Xeon).", "HSE06 single point, 4 runs (161 atoms): 579 to 783 s each on 16 vCPUs (AMD EPYC, Intel Xeon)."]}